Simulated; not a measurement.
{"formula": "C24H18Cu2I2N4O3", "space_group": "C2", "property": "one free layer's structure and bands, and the energy to peel it off the crystal", "method": {"name": "r²SCAN+rVV10, with HSE06 for the gap that is marked so", "program": "dft", "known_error": "In our tests its exfoliation energies lay within the wide scatter of measurements for three crystals and 35% under the one measurement for a fourth, the gaps of 11 monolayers were on average a fifth narrower than tunnelling spectra give on a substrate (which itself narrows them), and the ionisation energies of three dichalcogenides were within 0.15 eV of the usual values on a substrate, so that with the narrow gaps their affinities came out 0.4 to 0.6 eV too large, while wide-gap BN's ionisation energy was 1.5 eV too small. Those tests were all without HSE06."}, "notes": ["Energies are for each Å² that the layer has in the crystal.", "Here k is in the reciprocal vectors of the layer's cell.", "The layer is polar, so its ionisation energies and affinities are for its lower face and then its upper one, by the heights in its structure.", "The layer's other figures leave out spin–orbit coupling.", "The shortest contact between the crystal's layers is H–H.", "The layer was relaxed with about 14 Å of vacuum between its images, keeping its symmetry, and wasn't tested for distortions or unstable vibrations.", "The space group and the ground state are the bulk crystal's, as are the sizes of the errors in the later notes, though their warnings about the method hold for the layer too.", "The remaining notes are on the crystal's structure and ground state.", "r²SCAN binds monovalent Cu in halides too weakly against divalent Cu and the metal, by 0.3 to 0.5 eV for each Cu atom in our tests against measurement. So it makes the real CuCl, CuBr and CuI unstable, and halides with less Cu too stable.", "r²SCAN+rVV10 puts Cu's and Ag's filled d levels too high, so such a compound's gap is typically 0.6 to 1.1 eV too narrow, and can close."], "caution": "Some of these results are doubtful; see the notes after them.", "values": {"exfoliation_energy_meV_per_Å2": null, "exfoliation_energy_without_relaxing_the_layer_meV_per_Å2": 18.2, "layer_band_gap_eV": null, "layer_spacing_in_the_crystal_Å": 5.39, "shortest_contact_between_layers_Å": 2.35}, "structure": {"free_layer": {"layer_group_in_its_standard_setting": "p1", "cell": {"a": 4.343, "b": 25.585, "gamma": 97.26}, "columns": ["element", "x", "y", "height_Å"], "atoms": [["N", 0.0454, 0.0803, 0.075], ["N", 0.0656, 0.475, 0.125], ["N", 0.7777, 0.8839, 0.909], ["N", 0.0551, 0.6697, 0.945], ["H", 0.9476, 0.3438, -2.972], ["H", 0.5304, 0.2037, -2.849], ["H", 0.8485, 0.4308, -2.071], ["H", 0.4253, 0.1121, -2.013], ["H", 0.2921, 0.9478, -1.229], ["H", 0.8916, 0.561, -0.928], ["H", 0.7955, 0.6542, -0.764], ["H", 0.0395, 0.8579, -0.617], ["H", 0.8421, 0.483, 0.084], ["H", 0.8115, 0.0709, 0.192], ["H", 0.9617, 0.2555, 0.256], ["H", 0.5123, 0.3212, 0.429], ["H", 0.8585, 0.1643, 1.096], ["H", 0.4094, 0.4074, 1.348], ["H", 0.7606, 0.009, 1.893], ["H", 0.5394, 0.9169, 2.404], ["H", 0.4511, 0.5853, 2.612], ["H", 0.3259, 0.6782, 2.641], ["Cu", 0.051, 0.748, 0.712], ["Cu", 0.6366, 0.8083, 1.436], ["C", 0.0477, 0.3583, -2.031], ["C", 0.3846, 0.1945, -1.98], ["C", 0.994, 0.4067, -1.525], ["C", 0.3258, 0.1433, -1.513], ["C", 0.2545, 0.2349, -1.349], ["C", 0.2363, 0.328, -1.327], ["C", 0.1224, 0.9424, -0.433], ["C", 0.1356, 0.1321, -0.395], ["C", 0.1258, 0.4249, -0.313], ["C", 0.0671, 0.2244, -0.229], ["C", 0.2013, 0.0387, -0.132], ["C", 0.3641, 0.3452, -0.106], ["C", 0.99, 0.5851, -0.106], ["C", 0.9842, 0.8926, -0.09], ["C", 0.9364, 0.6371, -0.027], ["C", 0.0097, 0.173, 0.241], ["C", 0.0418, 0.9859, 0.261], ["C", 0.3082, 0.3935, 0.407], ["C", 0.2686, 0.5111, 0.76], ["C", 0.1759, 0.5652, 0.856], ["C", 0.8289, 0.9769, 1.303], ["C", 0.7049, 0.9256, 1.597], ["C", 0.3005, 0.599, 1.863], ["C", 0.2328, 0.6505, 1.878], ["O", 0.3126, 0.2834, -1.949], ["O", 0.465, 0.0422, -0.612], ["O", 0.5245, 0.5021, 1.167], ["I", 0.5748, 0.7603, -0.875], ["I", 0.1457, 0.7958, 2.972]], "relaxed_in": "r²SCAN+rVV10"}, "bulk_crystal": {"cell": {"a": 31.136, "b": 4.059, "c": 8.848, "beta": 98.56}, "sites": [["N", "4c", 0.1059, 0, 0.6187], ["N", "4c", 0.1987, 0.5631, 0.237], ["H", "4c", 0.0077, 0.6583, 0.2894], ["H", "4c", 0.0391, 0.4168, 0.5349], ["H", "4c", 0.0604, 0.1053, 0.0832], ["H", "4c", 0.0897, 0.5744, 0.2151], ["H", "4c", 0.1089, 0.8744, 0.9093], ["H", "4c", 0.1327, 0.8896, 0.6755], ["H", "4c", 0.1492, 0.3613, 0.0828], ["H", "4c", 0.1878, 1.0008, 0.5515], ["H", "4c", 0.2428, 0.7831, 0.4039], ["Cu", "4c", 0.2442, 0.4677, 0.1034], ["C", "4c", 0.0174, 0.4808, 0.7519], ["C", "4c", 0.0237, 0.394, 0.9051], ["C", "4c", 0.044, 0.3507, 0.6544], ["C", "4c", 0.0565, 0.176, 0.9636], ["C", "4c", 0.0774, 0.1353, 0.7117], ["C", "4c", 0.0835, 0.0491, 0.8665], ["C", "4c", 0.0976, 0.9514, 0.465], ["C", "4c", 0.1234, 0.621, 0.2609], ["C", "4c", 0.1338, 0.8024, 0.3951], ["C", "4c", 0.1564, 0.5032, 0.1873], ["C", "4c", 0.1776, 0.8554, 0.4497], ["C", "4c", 0.2086, 0.7339, 0.3674], ["O", "2a", 0, 0.5618, 0], ["O", "4c", 0.0636, 0.0256, 0.3835], ["I", "4c", 0.2013, 0.484, 0.8271]], "relaxed_in": "r²SCAN+rVV10", "starting_structure": "a measured one from the Crystallography Open Database"}}, "ground_state": {"method": "r²SCAN+rVV10", "program": "dft", "energy_above_hull_meV_per_atom": 227, "magnetic_order": "none"}, "notes_on_the_results": {"notes": ["As the free layer relaxes it breaks or forms bonds (C–H goes from 1.08 to 4.16 Å), so it's no longer the crystal's layer. The state of the free layer is in doubt, since its cell was still changing at our limit on its steps. So the relaxed layer's figures are unreliable, and none is given as a value. Its structure is given as its runs left it.", "The layer changes its shape when it's freed, with atoms moving by up to 2.6 Å.", "The layer's gap comes out indirect, with its valence top at Γ and its conduction bottom at k = (0, 0.5), but by under 0.1 eV, too little for the method to settle.", "In HSE06, by the DFT code, at the same positions and without spin–orbit coupling or a dipole correction, the layer's gap is 1.75 eV, direct or nearly so. The crystal's gap in HSE06 is 2.38 eV.", "In the DFT code's r²SCAN+rVV10, with no dipole correction, the layer's gap is 0.84 eV with spin–orbit coupling and 0.88 eV without."]}, "run_times": {"this_property": ["r²SCAN+rVV10 single point, 10 runs (53 atoms): from 16 s (30 k-points) to 35 s (14 k-points, cell with vacuum) on 16 vCPUs (AMD EPYC), summing to 3.3 min.", "r²SCAN+rVV10 relaxation in a fixed cell, 13 runs (53 atoms): from 72 s (30 k-points, 14 steps) to 2.7 min (6 k-points, cell with vacuum, 24 steps) on 16 vCPUs (AMD EPYC), summing to 23 min.", "r²SCAN+rVV10 single point with band energies, 4 runs (53 atoms, cell with vacuum): from 2.1 min (12 k-points, bands at 58 k-points) to 3.5 min (14 k-points, bands at 80 k-points) on 16 vCPUs (AMD EPYC), summing to 11 min.", "HSE06 single point with band energies, 2 runs (53 atoms): 60 s (4 k-points, bands at 2 k-points, cell with vacuum) and 70 s (49 k-points, bands at 1 k-point) on 32 vCPUs (AMD EPYC).", "r²SCAN+rVV10+SOC single point with band energies (53 atoms, 8 k-points, bands at 11 k-points, cell with vacuum): 2.0 min on 16 vCPUs (AMD EPYC).", "Together these used 12 vCPU-hours."]}}